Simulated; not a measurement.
{"title": "Selective deposition: the packing of a layer of iPrOH [isopropanol] on bare TiN(100)", "series": [{"series": "Selective deposition: a layer of iPrOH [isopropanol] on each surface", "what_changes": "the surface"}, {"series": "Selective deposition: a layer of each inhibitor on bare TiN(100)", "what_changes": "the inhibitor"}], "layer": "a layer of C₃H₇O from iPrOH, held by O–Ti bonds", "equation": "iPrOH → C₃H₇O* + ½ H₂", "notation": "A star marks what is bound to the surface.", "method": {"slab": "The slab was cut from the bulk crystal, with 4 atomic layers. The lowest 2 are held at the bulk's places. Its pattern was then repeated in a wider cell. For this record DFT relaxed all but the 80 held atoms of the slab's 160 (Ti₈₀N₈₀), in a periodic cell of 13.36 by 13.36 Å at 90° (1.78 nm²) that is 25 Å high.", "dft": "Plane-wave PAW DFT, with a cutoff of 540 eV (around which the plane waves fade out), a 2×2 mesh of k-points shifted from Γ by 0.5 and 0.5 of a step, Gaussian smearing of 0.2 eV and a dipole correction. Each gas is one molecule in a box, at the same cutoff. Structures were converged on r²SCAN+rVV10's own forces, nearly always to 0.04 eV/Å, and to 0.1 unless a doubt says otherwise, by our optimiser, in which a learned potential only chooses the next point. Each energy is then a single point with a search for lower electronic states, magnetic ones included. The values in optB88-vdW, rev-vdW-DF2 and RPBE are such single points on r²SCAN+rVV10's structures, and not those methods' own minima or saddles. RPBE has no dispersion term, so can put a state that dispersion binds, as it does a large adsorbed molecule, far too high.", "form": "Its form is the product of a first reaction on the clean face: scission of its O–H bond at the face's N. Our rule on r²SCAN+rVV10's rates picked it as the likeliest to last, of the forms that were calculated. The hydrogen that it leaves on the face is taken to go as H₂, with no barrier calculated. The fragment may well go on to lose more, which this layer leaves out.", "search": "Molecules were added one at a time, from 981 starts in all, which the potential PET-MAD (PET-MAD-S 1.6, learned from r²SCAN without spin), with D3(BJ) added, relaxed and ranked. The molecules could change their sites, and evenly spaced starts were tried too. The best were also annealed from 450 K with a second learned potential. At each listed coverage DFT took a few steps from the best few of each search, and relaxed the lowest. A lower packing may exist."}, "known_errors": ["This method's transition states missed our check against measurements: r²SCAN+rVV10 put 18 of 19, mostly of small molecules on silicon and metals, lower against the gas than experiments do, and was off by 0.38 eV on average (76% of their mean size, or 3.7 decades in a rate at 250 °C), and rev-vdW-DF2 by 0.30 eV (59%). A second check judged r²SCAN+rVV10's mean errors by pass marks that we fixed beforehand. Its measurements are mostly of small molecules, and its desorptions mostly of weakly bound ones, near 200 K. The 55 free-energy barriers to desorption from metals were 22% off, mostly too high, which passes, but is no better than guessing one value for all (rev-vdW-DF2 was 30% off, mostly too low, and misses). Without Au and Ag r²SCAN+rVV10's error is 32%, which would miss. The 31 on bare oxides and graphite were 18% off, which passes (rev-vdW-DF2 was 29% off, and misses). The 20 prefactors of desorption were 1.5 decades off, mostly too high, which only just passes, but is no better than guessing one value for all. The 16 free-energy barriers to a first reaction on metals were 26% off, mostly too low, which misses (rev-vdW-DF2 was 26% off, mostly too low, and misses). The 14 free-energy barriers to a layer's decomposition on metals were 51% off, mostly too high, which misses, and is no better than guessing one value for all (rev-vdW-DF2 was 50% off, and misses). The worst was four times too high, in a perfect layer that left its fragments no free site, and 3 more layers gave no value. The 10 chances that a precursor reacts at a collision were 4.2 decades off, too high in 8, which misses, and is no better than guessing one value for all (rev-vdW-DF2 was 4.0 decades off, too high in 8, and misses). About half of those references are our estimates from the dose that saturates a face, whereas the calculation is for its best site. The 12 chances that H₂ or CH₄ reacts at a collision with a metal were 1.6 decades off, too high in 12, which passes (rev-vdW-DF2 was 1.0 decades off, too high in 10, and passes). The 43 full layers' densities were 27% off, which misses. On metals the outcome was right for 42 of 43 molecules that react on heating, and 18 of 27 that leave whole, which misses. Another 5 of its slowest cases hadn't ended. No rate was checked for a precursor of Mo, Ru or Hf, on a native oxide, or for any precursor on a layer.", "Of 30 random early layers that were searched again, twice as hard and from another seed, 28 (nine on conductors) were compared in r²SCAN+rVV10, as the other two had since been given another form. The full layer's count changed in 10 (36%), by one molecule in seven and by two in three, so its density is rough. At the same coverage the mean energy of adding moved by 0.05 eV on average (4% of its mean size), either way. The first molecule's moved by over 0.1 eV in five, and by 0.69 eV (32%) at most.", "Every molecule takes one form, that of the first on the clean face, and counts only if it lies about as close to the face as that. Later reactions, such as further bonds to the face or cross-links, are left out, as are the barriers to adding each molecule. The cell holds a whole number of molecules, so the density comes in steps of 0.56 per nm². A real layer has disorder and gaps that so small a cell can't show.", "Energies are electronic ones, extrapolated to no smearing, with no zero-point, thermal or entropy terms and no spin–orbit coupling. They hold for this slab and coverage, and the slab's size wasn't varied for this case.", "These are calculated steps on ideal slabs, and no forecast of whether or where a film grows, even where the methods agree. A rule that we built on such steps called 22 of 50 published cases of selective deposition rightly (44%), where always saying “no selectivity” gets 25."], "doubts": ["Some of these results are doubtful; see the notes after them."], "coverages": {"about": "An energy of adding is the equation's, for each molecule that was added since the row before, and is negative where that is favourable. Heights are those of each molecule's top atom above the clean face's four highest heavy atoms. The hidden share and the widest opening (a circle's diameter) are of the molecules' van der Waals spheres, seen from straight above. The spacing is the mean distance to the nearest molecule's foot. Charges are Bader's, for each molecule's largest fragment. All but the energies are r²SCAN+rVV10's.", "in_order": [{"molecules": 0, "per_nm2": 0.0, "dipole_e_Å": -0.25, "work_function_eV": 2.81}, {"molecules": 1, "per_nm2": 0.6, "energy_of_adding_eV": {"r²SCAN+rVV10": -1.5, "rev-vdW-DF2": -1.26, "optB88-vdW": -1.45, "RPBE": -0.49}, "bonds_to_the_face": {"O–Ti": {"for_each_molecule": 1.0, "mean_Å": 1.83}}, "heights_Å": [4.2], "spacing_Å": 13.4, "hidden_share": 0.14, "widest_opening_Å": 12.7, "charge_e": -0.61, "dipole_e_Å": -0.23, "work_function_eV": 2.78}, {"molecules": 2, "per_nm2": 1.1, "bonds_to_the_face": {"O–Ti": {"for_each_molecule": 1.0, "mean_Å": 1.84}}, "heights_Å": [4.3, 4.5], "spacing_Å": 4.3, "hidden_share": 0.26, "widest_opening_Å": 9.0, "charge_e": -0.6, "dipole_e_Å": -0.32, "work_function_eV": 2.87}, {"molecules": 3, "per_nm2": 1.7, "bonds_to_the_face": {"O–Ti": {"for_each_molecule": 1.0, "mean_Å": 1.83}}, "heights_Å": [4.6, 4.7, 4.9], "spacing_Å": 4.3, "hidden_share": 0.38, "widest_opening_Å": 7.8, "charge_e": -0.59, "dipole_e_Å": -0.3, "work_function_eV": 2.85}, {"molecules": 4, "per_nm2": 2.2, "bonds_to_the_face": {"O–Ti": {"for_each_molecule": 1.0, "mean_Å": 1.83}}, "heights_Å": [4.3, 4.3, 5.2, 5.2], "spacing_Å": 4.2, "hidden_share": 0.5, "widest_opening_Å": 8.4, "charge_e": -0.59, "dipole_e_Å": -0.27, "work_function_eV": 2.8}, {"molecules": 5, "per_nm2": 2.8, "bonds_to_the_face": {"O–Ti": {"for_each_molecule": 1.0, "mean_Å": 1.83}}, "heights_Å": [4.1, 4.4, 4.8, 5.0, 5.1], "spacing_Å": 4.2, "hidden_share": 0.63, "widest_opening_Å": 5.6, "charge_e": -0.58, "dipole_e_Å": -0.37, "work_function_eV": 2.9}, {"molecules": 6, "per_nm2": 3.4, "bonds_to_the_face": {"O–Ti": {"for_each_molecule": 1.0, "mean_Å": 1.83}}, "heights_Å": [4.3, 4.7, 5.0, 5.1, 5.1, 5.2], "spacing_Å": 4.3, "hidden_share": 0.73, "widest_opening_Å": 3.9, "charge_e": -0.58, "dipole_e_Å": -0.41, "work_function_eV": 2.93}, {"molecules": 7, "per_nm2": 3.9, "bonds_to_the_face": {"O–Ti": {"for_each_molecule": 1.0, "mean_Å": 1.82}}, "heights_Å": [4.5, 4.6, 4.8, 5.0, 5.0, 5.0, 5.2], "spacing_Å": 3.9, "hidden_share": 0.86, "widest_opening_Å": 1.4, "charge_e": -0.57, "dipole_e_Å": -0.53, "work_function_eV": 3.06}, {"molecules": 8, "per_nm2": 4.5, "bonds_to_the_face": {"O–Ti": {"for_each_molecule": 1.0, "mean_Å": 1.83}}, "heights_Å": [4.4, 5.0, 5.1, 5.1, 5.1, 5.1, 5.2, 5.3], "spacing_Å": 3.6, "hidden_share": 0.94, "widest_opening_Å": 0.9, "charge_e": -0.57, "dipole_e_Å": -0.46, "work_function_eV": 2.97}, {"molecules": 9, "per_nm2": 5.0, "is": "the full layer", "bonds_to_the_face": {"O–Ti": {"for_each_molecule": 1.0, "mean_Å": 1.83}}, "heights_Å": [4.6, 5.1, 5.2, 5.2, 5.2, 5.2, 5.2, 5.2, 5.3], "spacing_Å": 3.8, "hidden_share": 0.98, "widest_opening_Å": 0.6, "charge_e": -0.57, "dipole_e_Å": -0.41, "work_function_eV": 2.89}, {"molecules": 10, "per_nm2": 5.6, "is": "one more than the full layer", "bonds_to_the_face": {"O–Ti": {"for_each_molecule": 1.0, "mean_Å": 1.83}}, "heights_Å": [5.0, 5.1, 5.1, 5.1, 5.1, 5.2, 5.2, 5.2, 5.2, 5.3], "spacing_Å": 3.5, "hidden_share": 0.99, "widest_opening_Å": 0.3, "charge_e": -0.57, "dipole_e_Å": -0.47, "work_function_eV": 2.94}]}, "full_layer": {"criterion": "By our own criterion the layer is full once further molecules would each gain over 1.0 eV less than the first, on average. That is, roughly and within bounds of our own, how much more weakly a molecule could bind and still be taken up and stay at 200 °C.", "molecules": 9, "per_nm2": 5.0, "count_by_each_method_among_the_listed_coverages": {"r²SCAN+rVV10": 9, "rev-vdW-DF2": 9, "optB88-vdW": 9, "RPBE": 7}}, "values": [{"quantity": "the energy of adding the first molecule", "eV": {"r²SCAN+rVV10": -1.5, "rev-vdW-DF2": -1.26, "optB88-vdW": -1.45, "RPBE": -0.49}, "agreement": "The slab's 3 methods with dispersion agree on the sign, and span 0.24 eV, or 16% of r²SCAN+rVV10's value. RPBE, without dispersion, has the same sign as r²SCAN+rVV10."}, {"quantity": "the mean energy of adding a molecule, up to the full layer", "eV": {"r²SCAN+rVV10": -1.55, "rev-vdW-DF2": -1.31, "optB88-vdW": -1.55, "RPBE": -0.19}, "agreement": "The slab's 3 methods with dispersion agree on the sign, and span 0.24 eV, or 15% of r²SCAN+rVV10's value. RPBE, without dispersion, has the same sign as r²SCAN+rVV10."}], "notes": ["On a 3×3 mesh of k-points, r²SCAN+rVV10 moves the first molecule's energy by -0.03 eV (2%).", "On a 3×3 mesh of k-points, r²SCAN+rVV10 moves the full layer's mean energy by -0.02 eV (1%).", "optB88-vdW's values are less sure, since the program warned of the cell with 4 molecules, the cell with 5 molecules, the cell with 6 molecules, the cell with 8 molecules and the layer with a hole (density in vacuum).", "rev-vdW-DF2's values are less sure, since the program warned of the cell with 4 molecules, the cell with 5 molecules, the cell with 6 molecules, the cell with 7 molecules, the cell with 8 molecules, the cell with 9 molecules, the cell with 10 molecules and the layer with a hole (density in vacuum).", "RPBE's values are less sure, since the program warned of the cell with 3 molecules, the cell with 4 molecules, the cell with 5 molecules, the cell with 6 molecules, the cell with 7 molecules, the cell with 8 molecules, the cell with 9 molecules, the cell with 10 molecules and the layer with a hole (density in vacuum)."], "structure": {"about": "The full layer as r²SCAN+rVV10 relaxed it, in Å, without the hydrogens on carbon. The vacuum lies along +z.", "cell_in_the_plane": [[13.36, 0.0], [0.0, 13.36]], "molecules": ["C 5.46 0.39 15.58; C 6.02 1.79 15.47; C 5.83 2.52 16.79; O 5.42 2.50 14.41", "C 6.11 6.47 16.79; C 5.47 6.60 15.42; C 4.51 5.44 15.16; O 6.48 6.65 14.42", "C 5.54 10.04 16.70; C 6.34 9.69 15.45; C 7.44 10.71 15.19; O 5.46 9.56 14.37", "C 9.71 1.21 16.79; C 9.38 0.44 15.52; C 10.39 -0.67 15.28; O 9.36 1.30 14.41", "C 8.57 4.28 15.20; C 10.07 4.41 15.41; C 10.36 5.01 16.78; O 10.65 5.20 14.40", "C 11.44 9.22 16.79; C 10.81 9.30 15.41; C 9.83 8.16 15.20; O 11.81 9.34 14.42", "C 0.17 -0.50 16.81; C 0.43 -1.09 15.43; C 1.88 -1.57 15.35; O 0.15 -0.14 14.43", "C 2.32 2.27 15.70; C 1.33 3.43 15.64; C -0.10 3.01 15.94; O 1.38 3.99 14.36", "C 0.43 6.86 15.15; C 1.78 7.46 15.53; C 1.61 8.59 16.54; O 2.48 7.93 14.41"], "atoms_of_the_face_that_they_are_bonded_to": "Ti 0.04 -0.01 12.59; Ti 11.99 9.37 12.59; Ti 9.35 1.33 12.58; Ti 2.66 8.02 12.61; Ti 5.34 9.38 12.56; Ti 1.34 4.00 12.57; Ti 6.66 6.70 12.60; Ti 5.35 2.64 12.58; Ti 10.70 5.32 12.58"}, "notes_on_the_results": {"doubts": ["The program warned of the cell with 4 molecules (density in vacuum).", "The program warned of the cell with 5 molecules (density in vacuum).", "The program warned of the cell with 6 molecules (density in vacuum).", "The program warned of the cell with 7 molecules (density in vacuum).", "The program warned of the cell with 8 molecules (density in vacuum).", "The program warned of the cell with 9 molecules (density in vacuum).", "The program warned of the layer with a hole (density in vacuum)."]}, "run_times": ["search for a layer's packing with the learned potential PET-MAD and D3(BJ), 11 runs (171 to 281 atoms): 366 to 1,752 s each on 32 vCPUs (AMD EPYC, Intel Xeon).", "r²SCAN+rVV10 relaxation, with the learned potential PET-MAD choosing the steps, 3 runs (160 to 248 atoms): 131 to 1,027 s each on 16 vCPUs (AMD EPYC, Intel Xeon).", "r²SCAN+rVV10 single point, with a search for lower electronic states, 13 runs (160 to 270 atoms): 782 to 5,396 s each on 16 vCPUs (AMD EPYC, Intel Xeon).", "anneals by molecular dynamics, and relaxations with a learned potential, and not DFT, 10 runs (171 to 270 atoms): 153 to 252 s each on one shared H100.", "r²SCAN+rVV10 start of a relaxation, with the learned potential PET-MAD choosing the steps, 50 runs (171 to 270 atoms): 147 to 1,176 s each on 16 vCPUs (AMD EPYC, Intel Xeon).", "r²SCAN+rVV10 relaxation of a molecule in the DFT code, with the learned potential PET-MAD choosing the steps, 2 runs (2 to 12 atoms): 11 to 32 s each on 8 vCPUs (AMD EPYC).", "r²SCAN+rVV10 single point of a molecule in the DFT code, with a search for lower electronic states, 2 runs (2 to 12 atoms): 20 to 36 s each on 8 vCPUs (AMD EPYC).", "search for a layer's weakest molecule with the learned potential PET-MAD and D3(BJ) (259 atoms): 153 s on 16 vCPUs (Intel Xeon).", "rev-vdW-DF2 single point, with a search for lower electronic states, 12 runs (160 to 270 atoms): 296 to 1,205 s each on 16 vCPUs (AMD EPYC, Intel Xeon).", "optB88-vdW single point, with a search for lower electronic states, 12 runs (160 to 270 atoms): 479 to 1,710 s each on 16 vCPUs (AMD EPYC, Intel Xeon).", "RPBE single point, with a search for lower electronic states, 12 runs (160 to 270 atoms): 407 to 1,719 s each on 16 vCPUs (AMD EPYC, Intel Xeon).", "rev-vdW-DF2 single point of a molecule in the DFT code, with a search for lower electronic states, 2 runs (2 to 12 atoms): 18 to 23 s each on 8 vCPUs (AMD EPYC).", "optB88-vdW single point of a molecule in the DFT code, with a search for lower electronic states, 2 runs (2 to 12 atoms): 16 to 24 s each on 8 vCPUs (AMD EPYC).", "RPBE single point of a molecule in the DFT code, with a search for lower electronic states, 2 runs (2 to 12 atoms): 9 to 19 s each on 8 vCPUs (AMD EPYC).", "r²SCAN+rVV10 single point, with a search for lower electronic states, 3 runs (160 to 259 atoms): 752 to 2,468 s each on 32 vCPUs (AMD EPYC, Intel Xeon)."]}